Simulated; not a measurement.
{"property": "core-level binding energies and their shifts (XPS)", "surface": "Ge(100)-(2×1), with one OH and one H on each dimer, and every OH on the same side of the row", "species": "What this step leaves on the surface.", "step": "First ligand exchange, on Ge(100)-(2×1), with one OH and one H on each dimer, and every OH on the same side of the row: SiH(NMe₂)₃ binds at O–H and loses NMe₂ as HNMe₂", "equation": "O–H* + SiH(NMe₂)₃ → O–SiH(NMe₂)₂* + HNMe₂", "notation": "A star marks what is bound to the surface. NMe₂ is dimethylamido.", "molecules": ["SiH(NMe₂)₃, tris(dimethylamino)silane (3DMAS)", "HNMe₂, dimethylamine"], "structure_from": "r²SCAN+rVV10 in our DFT code relaxed it, after a search with a learned potential. In that functional the step's energy is -1.18 eV, where a negative one is downhill. That doesn't show that the step occurs, and the product may have lower forms.", "series": ["Core levels after a step on several surfaces: SiH(NMe₂)₃ binds at X–H and loses NMe₂ as HNMe₂, changing the surface", "Core levels after a step on Ge(100)-(2×1), with one OH and one H on each dimer, and every OH on the same side of the row: a precursor of Si binds at O–H and loses NMe₂ as HNMe₂, changing the rest of the precursor"], "slab": "The slab was cut from the bulk crystal, with 7 atomic layers and an H-capped back. The lowest 2 layers and their H are held. The best arrangements from annealing with the learned potential PET-MAD-S were at most 0.01 eV lower in DFT. Here its cell has 56 Ge, 4 O, 36 H, Si, 4 C and 2 N in all, on 1.28 nm², which makes 0.78 of the added species per nm².", "definition": "A binding energy is the energy that takes one electron out of that atom's core shell, with the other electrons relaxed and the nuclei held, as in the main line of an X-ray photoelectron spectrum (XPS). It counts from the clean face's vacuum level, with the substrate's own lines held where they are on the clean face, as spectra are aligned in practice. A measured spectrum counts from the sample's Fermi level, and so lies several eV lower, so it's the distances between the lines here, the substrate's included, that compare with one. A shift is this line less the other, so that a positive one is a higher binding energy. Its initial-state part is the change in the depth of the shell's Kohn–Sham level without a hole, and its final-state part is the rest, which is negative where the hole is better screened. Satellites, multiplets and vibrations are left out.", "method": "Plane-wave PAW DFT in VASP 6.6.1, in r²SCAN, HSE06 and PBEsol, all on that one structure, with a cutoff of 450 eV, real-space projectors, Gaussian smearing of 0.05 eV, a shifted 2×2 mesh, and the Coulomb kernel cut off across the vacuum. The PAW files are Ge_d, O, H, Si_GW, C and N_GW. Each energy is the difference of two self-consistent total energies, with and without the hole (ΔSCF). The hole is spherical and has no spin, and the rest of the core is frozen. The runs have no spin. The electron leaves the slab. Our own classical correction turns the thin slab, with a hole in every cell, into a thick solid with one hole. It treats the hole as a charge in a layered dielectric (after Komsa and Pasquarello, Phys. Rev. Lett. 110, 095505, 2013), whose permittivity is the slab's own answer to a field in r²SCAN. With a hole the bands' fillings are held, with few or no empty bands, so VASP's warnings of too few bands and of their order are expected. The energy is minimised until a step gains under 3 meV, or for at most 16 steps (twice, if those still gain over 30), in PBEsol from the ground state's orbitals, and then in each other functional from the last one's. That aims at the state which grows out of the ground state, though where the hole pulls an empty level down, electrons can drift into it. Ge's 3d shell is in the valence, so a hole in its 3p shell stands in for one in 3d. HSE06 took one point of that mesh, plus r²SCAN's change from there to the whole mesh. Charges are Bader's, from critic2, and count the hole's own. They're only a rough guide to a shift, since a hole makes its atom's basin swell, and the border between two atoms of one element moves easily. So a species' gain of Bader electrons overstates what the hole draws from the slab, most of all where its atom is bonded to the surface. A bond here is a distance within about 0.4 Å of the sum of two covalent radii. For H that is 0.3 Å, so a line's fragment may be named without an H that bridges to the surface.", "scale": "The calculation gives only differences, so each functional is made to match one measured line of each element, which no shift depends on: Si 2p3/2 at 107.1 eV in SiH4 gas (our estimate from the 107.3 eV that Ozaki et al., 2016 give for Si 2p, which we take for the doublet's centre); N 1s at 405.52 eV in NH3 gas (as given by Jana and Herbert, 2023); C 1s at 290.84 eV in CH4 gas (as given by Wang and Chong, 2025); O 1s at 539.9 eV in H2O gas (as given by Ozaki et al., 2016); Ge 3d5/2 at 36.85 eV in GeH4 gas (our estimate from the unresolved doublet's 36.9 eV in Perry and Jolly, 1973, on a later calibration).", "known_errors": "Our lab check was on bare and ended faces of Si, Ge, diamond and SiC, small organic molecules on Si and Ge, and bare III–V faces. r²SCAN missed 31 measured shifts between two lines of one element in one sample by 0.12 eV on average, or 25% of their mean size (HSE06 by 0.12 eV and PBEsol by 0.14 eV), and by 0.6 at most, and had the right sign in 24 of the 25 of 0.2 eV or more. It missed 6 distances between lines of unlike elements by 0.17 eV on average, or 0.06% (HSE06 by 0.16 eV and PBEsol by 0.24 eV), and by 0.3 at most. In a change of those from one species or surface to another it missed by 0.23 eV, or 25% of the changes' mean size. That met our own marks. It had no case like this one, with such a species on this sort of substrate, so these values' errors may be larger. On the molecules by which we chose the PAW files, r²SCAN's shifts differed on average from those of all-electron PySCF, whose whole core relaxes, by 0.18 eV for Si (7%; 6 molecules; 0.11 eV in the final-state part alone), 0.04 eV for N (1%; 8 molecules; 0.02 eV in the final-state part alone), 0.05 eV for C (1%; 10 molecules; 0.03 eV in the final-state part alone), 0.03 eV for O (2%; 8 molecules; 0.05 eV in the final-state part alone) and 0.04 eV for Ge (1%; 5 molecules; 0.10 eV in the final-state part alone). In tests on a few insulators and semiconductors, a line moved by 0.03 eV on average and 0.16 at most with the holes twice as far apart, at the same coverage (21 holes, in PBEsol); by 0.03 eV on average and 0.10 at most with a thicker slab (9 holes, in PBEsol); by 0.01 eV on average and 0.08 at most with a finer k-mesh (15 holes, in PBEsol); by 0.03 eV on average and 0.13 at most with a cutoff of 600 eV and exact projectors (9 holes, in r²SCAN). No shift of a surface species from a free molecule was checked against measurements, and such a one also has the error of the face's vacuum level. The lines are for this coverage, and include the field of the species in the other cells. In three PBEsol tests outside metals, a quarter of the coverage moved a line by 0.14 to 0.37 eV, or 14 to 27% of the species' change to the vacuum level. A line also depends on its structure: bonds 0.02 Å shorter moved one molecule's Hf 4f by 0.22 eV.", "substrate": {"about": "Its own lines are of a hole on one atom near the clean slab's middle, which is only 6 Å under its outermost atoms, moved by their initial-state shifts to the mean of that element's atoms there.", "binding_energy_eV": {"Ge 3d5/2": {"r²SCAN": 33.84, "HSE06": 33.95, "PBEsol": 33.87}}, "standard_deviation_of_those_atoms'_levels_in_r²SCAN_eV": {"Ge": 0.11}, "electronic_permittivity_in_the_slab's_middle_in_r²SCAN": 13.1, "change_of_the_vacuum_level_from_the_clean_face's_in_r²SCAN_eV": -0.39}, "lines": [{"line": "Si 2p3/2", "atom": "Si1", "which_is": "Si in C4H13N2Si, bonded to H and 2 N, and to O of the surface", "atoms_like_it_with_itself": 1, "bond_lengths_ang": {"H": [1.49], "N": [1.7, 1.73], "surface O": [1.63]}, "height_over_the_clean_face's_outermost_heavy_atom_ang": 0.7, "binding_energy_eV": {"r²SCAN": 105.74, "HSE06": 105.78, "PBEsol": 105.61}, "shifts": [{"from": "free SiH(NMe2)3's Si bonded to H and 3 N", "eV": {"r²SCAN": -0.42, "HSE06": -0.43, "PBEsol": -0.47}, "initial-state_part_in_r²SCAN_eV": 0.92, "final-state_part_in_r²SCAN_eV": -1.34}], "in_r²SCAN": {"bader_charge_without_and_with_the_hole_e": [3.01, 2.86], "species'_gain_of_bader_electrons_with_the_hole": 0.27, "correction_for_the_hole's_images_already_included_eV": 2.85}}, {"line": "N 1s", "atom": "N2", "which_is": "N in C4H13N2Si, bonded to 2 C and Si", "atoms_like_it_with_itself": 1, "bond_lengths_ang": {"C": [1.45, 1.45], "Si": [1.7]}, "height_over_the_clean_face's_outermost_heavy_atom_ang": 1.6, "binding_energy_eV": {"r²SCAN": 403.0, "HSE06": 403.01, "PBEsol": 403.13}, "shifts": [{"from": "free SiH(NMe2)3's N bonded to 2 C and Si", "eV": {"r²SCAN": -0.75, "HSE06": -0.78, "PBEsol": -0.78}, "initial-state_part_in_r²SCAN_eV": 0.54, "final-state_part_in_r²SCAN_eV": -1.29}], "in_r²SCAN": {"bader_charge_without_and_with_the_hole_e": [-1.57, -1.34], "species'_gain_of_bader_electrons_with_the_hole": 0.13, "correction_for_the_hole's_images_already_included_eV": 2.98}}, {"line": "N 1s", "atom": "N3", "which_is": "N in C4H13N2Si, bonded to 2 C and Si", "atoms_like_it_with_itself": 1, "bond_lengths_ang": {"C": [1.46, 1.46], "Si": [1.73]}, "hydrogen_bonds": ["accepted from O, 1.85 Å from the H"], "height_over_the_clean_face's_outermost_heavy_atom_ang": 1.6, "binding_energy_eV": {"r²SCAN": 403.48, "HSE06": 403.51, "PBEsol": 403.63}, "shifts": [{"from": "free SiH(NMe2)3's N bonded to 2 C and Si", "eV": {"r²SCAN": -0.26, "HSE06": -0.28, "PBEsol": -0.28}, "initial-state_part_in_r²SCAN_eV": 1.01, "final-state_part_in_r²SCAN_eV": -1.27}], "in_r²SCAN": {"bader_charge_without_and_with_the_hole_e": [-1.55, -1.33], "species'_gain_of_bader_electrons_with_the_hole": 0.14, "correction_for_the_hole's_images_already_included_eV": 3.0}}, {"line": "C 1s", "atom": "C4", "which_is": "C in C4H13N2Si, bonded to 3 H and N", "atoms_like_it_with_itself": 4, "bond_lengths_ang": {"H": [1.09, 1.1, 1.1], "N": [1.45]}, "height_over_the_clean_face's_outermost_heavy_atom_ang": 3.0, "binding_energy_eV": {"r²SCAN": 290.59, "HSE06": 290.59, "PBEsol": 290.54}, "shifts": [{"from": "free SiH(NMe2)3's C bonded to 3 H and N", "eV": {"r²SCAN": -0.54, "HSE06": -0.55, "PBEsol": -0.57}, "initial-state_part_in_r²SCAN_eV": 0.49, "final-state_part_in_r²SCAN_eV": -1.03}], "in_r²SCAN": {"bader_charge_without_and_with_the_hole_e": [0.38, -0.75], "species'_gain_of_bader_electrons_with_the_hole": 0.1, "range_of_the_like_atoms'_initial-state_shifts_from_this_one_eV": [-0.19, 0.15], "correction_for_the_hole's_images_already_included_eV": 3.22}}, {"line": "O 1s", "atom": "O5", "which_is": "surface O bonded to Ge, and to Si of the species", "atoms_like_it_with_itself": 1, "bond_lengths_ang": {"Ge": [1.8], "species Si": [1.63]}, "height_over_the_clean_face's_outermost_heavy_atom_ang": 0.1, "binding_energy_eV": {"r²SCAN": 535.47, "HSE06": 535.43, "PBEsol": 535.5}, "in_r²SCAN": {"bader_charge_without_and_with_the_hole_e": [-1.45, -0.86], "correction_for_the_hole's_images_already_included_eV": 2.65}}], "agreement_of_the_functionals": {"shifts_whose_sign_they_agree_on": 4, "shifts_whose_sign_they_disagree_on": 0, "their_mean_span": "0.03 eV, or 7% of the shifts' mean size"}, "clean_face's_top_atoms'_binding_energies_in_r²SCAN_eV": ["O bonded to H and Ge, 0.0 Å deep: 536.06"], "structure": {"about": "In Å, with z along the outward normal. The atoms with lines are numbered, and the rest of the species and the slab's nearest atoms follow.", "cell_ang": [[11.313, 0.0, 0.0], [0.0, 11.313, 0.0], [0.0, 0.0, 25.0]], "atoms": ["Si1 0.00 0.00 0.00", "N2 -1.42 -0.25 0.90", "N3 1.25 0.76 0.93", "C4 -1.46 -0.43 2.34", "O5 0.61 -1.39 -0.61", "H -0.33 0.90 -1.14", "C 0.97 2.08 1.48", "C 2.15 -0.03 1.76", "H 0.52 2.04 2.47", "H 0.29 2.63 0.82", "H 1.90 2.66 1.55", "H 2.30 -1.01 1.32", "H 1.77 -0.16 2.78", "H 3.12 0.47 1.83", "C -2.58 -0.81 0.23", "H -0.57 0.00 2.80", "H -1.51 -1.49 2.62", "H -2.34 0.07 2.77", "H -3.50 -0.32 0.56", "H -2.50 -0.66 -0.85", "H -2.67 -1.89 0.40", "Ge 0.93 -1.78 -2.33", "H 2.55 1.32 -0.26", "O -2.56 -4.19 -0.65", "H -5.51 -1.05 -0.85", "H -2.70 1.90 -0.83", "H 0.17 4.60 -0.85", "O 3.34 1.75 -0.67", "H -3.28 -4.79 -0.40", "Ge -3.05 2.19 -2.30", "Ge -4.00 0.31 -3.54", "Ge 1.81 0.15 -3.56", "Ge -1.17 3.12 -3.56", "Ge 2.68 -3.54 -2.32", "H 3.03 -3.89 -0.86", "Ge -1.03 -2.68 -3.51"]}, "run_times": ["the ground state of a slab in VASP, in PBEsol and then r²SCAN, with its answer to a field (103 atoms): 1,294 s on 16 vCPUs (AMD EPYC).", "the ground state of a slab in VASP, in PBEsol and then r²SCAN and then HSE06 (103 atoms): 2,920 s on 16 vCPUs (AMD EPYC).", "a core hole of a slab in VASP, in PBEsol and then r²SCAN, 5 runs (103 atoms): 549 to 891 s each on 16 vCPUs (AMD EPYC, Intel Xeon).", "a core hole of a slab in VASP, in PBEsol and then r²SCAN and then HSE06, 5 runs (103 atoms): 1,222 to 2,717 s each on 16 vCPUs (AMD EPYC, Intel Xeon)."]}